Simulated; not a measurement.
{"formula": "CaSe", "space_group": "Fm-3m", "property": "the elastic constants, and the bulk, shear and Young's moduli", "method": {"name": "small strains, starting from the crystal as relaxed in PBEsol", "program": "our DFT code", "run_in": "PBEsol", "as_run": ["Our DFT code strained the relaxed crystal, in PBEsol."], "in_general": "The cell is strained slightly along each independent direction, its atoms are relaxed, and the elastic constants are read from the stresses, in the ground state's own method and magnetic order. The moduli are Hill's means for a dense polycrystal at 0 K. They say how a perfect crystal gives at first, and nothing of when it yields or breaks. Our DFT code, VASP or ABINIT gives the forces and stresses, and our own scripts fit the constants to them. Outside our DFT code they also relax the atoms, and they correct VASP's stress for its cutoff."}, "notes": ["Our DFT code strained the relaxed crystal, in PBEsol."], "structure": {"cell": {"a": 5.869}, "sites": [["Ca", "4a", 0, 0, 0], ["Se", "4b", 0.5, 0.5, 0.5]], "relaxed_in": "PBEsol", "starting_structure": "a measured one from the Crystallography Open Database"}, "values": {"bulk_modulus_in_GPa": 52, "shear_modulus_in_GPa": 35, "Young's_modulus_in_GPa": 86}, "notes_on_the_results": {"notes": ["Elastic constants in GPa (atoms relaxed under strains of about 1%): C₁₁ = 118, C₁₂ = 18.9, C₄₄ = 27.4.", "A polycrystal, by Hill's mean: bulk modulus 52.1 GPa, shear modulus 34.9 GPa, Young's modulus 85.5 GPa, Poisson's ratio 0.23."]}, "run_times": {"this_calculation": ["Our DFT code, PBEsol relaxation in a fixed cell for the elastic constants, 2 runs (2 atoms, 7×7×7 k-mesh, 1 step): 2 s each on 4 vCPUs (Intel Xeon)."]}}